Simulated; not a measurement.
{"film": "amorphous In–Ga–Zn oxide (In:Ga:Zn = 4:2:3)", "defect": "one N in place of an O", "series": "N atoms in place of O in amorphous In–Ga–Zn oxide (In:Ga:Zn = 4:2:3), from site to site", "method": "Plane-wave PAW DFT in our DFT code, at the one k-point (¼, ¼, ¼) and at the film's own fixed lattice. r²SCAN found the structures, with the middle of a smooth cutoff at 330 eV in the searches and then at 540 eV. HSE06, DD-PBE0 and HISS are single points at those structures, at 510 eV. DD-PBE0 has 1/ε∞ = 0.267 of exact exchange, by the film's calculated ε∞, and HISS is a double range-separated hybrid. An even number of electrons was relaxed without spin, and then tested for a lower magnetic state in r²SCAN, but not in the hybrids. \"HSE06, relaxed\" is no single point, but has each structure converged again in HSE06. At each charge DFT relaxed starting structures about the site. Where a first round of those gave a form of the wanted sort, with an even number of electrons, a learned potential proposed more. The lowest form of that sort was taken, which needn't be the lowest in the cell. Where hops were searched, it then settled, step by step, into any lower minimum that it reaches with its charge kept, either over less than 0.2 eV or, if that minimum is no hop away, by a way no higher than its lowest hop. The film wasn't annealed about it. At −1 it's the ion N³⁻ at the chosen O's site, or within 2.5 Å of it. At 0 that N has one hole, and at +1 it's bonded to a neighbouring O, wherever the two then lie. A lone N with two holes, or one that is bonded to several O, wasn't searched. A single hole counts as trapped if two atoms have at least 0.45 of its spin in r²SCAN, by Hirshfeld's moments. r²SCAN tends to spread a hole, and to distort the film too little about it. It may find none where a hybrid would, and the hybrids' single points may bind one too weakly. That, or a missed form, would make the correlation energy U too low. A formation energy has the Fermi level at the same method's conduction edge, counts N from ½N₂ and O from ½O₂ at rest, and has Kumagai and Oba's correction for a charge's images. A level (q/q′) is the Fermi level at which those charges' lowest forms tie. Unless they say otherwise, levels are counted from the same method's conduction edge in the perfect cell, with its atoms at rest, so a positive one is in the band. The valence edge is that cell's highest filled level, and a level under it means that the holes would rather be in the band. Two charges' forms may lie at different places, and what is calculated from both then includes the energy of that move. The edges are from a 2×2×2 mesh through Γ. Electrons that spread over more than a quarter of the atoms are the band's, and give no value. Atoms' charges and spins, lengths and harmonic wavenumbers are r²SCAN's, the last with all but the defect's own atoms held. A free energy adds the ideal gases, those atoms' modes and an O₂'s spin states, less the chosen O's three modes for each O of the film that those atoms include or replace, and no other change in the film's vibrations or edges. To see whether the glass itself had relaxed, each of r²SCAN's forms was undone and relaxed, which can miss a gain. A form one hop away wasn't, and may include one. It's the end of a hop that was recorded, and others may end lower. In, Ga and Zn count as bonded to O, F or N within 2.65, 2.35 and 2.5 Å, and to Cl within 0.35 more. Two anions are bonded within 2.1 Å, or 2.3 with Cl. A metal's count of O leaves out an added O₂. Its bond to O is broken or made if it passes that length by 0.15 Å on both sides. Coordinates are in Å from the middle of the defect's anions, or from the O that has most of a lone hole, as are a form's distances to the chosen site and to other forms. The film's change leaves out any atom that is added or taken out, with its bonds.", "film's_making": "The film is modelled by 6 cubic, periodic and stoichiometric cells of 168 atoms, with no surface and no hydrogen of their own. A learned potential cooled each from a melt, at 10 K/ps from 1,900 to 700 K, at no pressure. 2 more of this film's cells were dropped for beginning to crystallise. r²SCAN relaxed the cells to zero pressure, though a cube keeps a shear stress of about 1 GPa, and aged them: it put a vacancy (neutral, and +2) or a proton at each O, or a hydride beside each metal atom, relaxed, undid that and relaxed again, and kept any form that was over 0.04 eV lower with no O–O or metal–metal bond. A wider search can still find lower ones. A sputtered or ALD film isn't made so, and its structure may differ.", "known_errors": "At 30 sites of ten such defects in three compositions, r²SCAN's search was repeated with up to twice the starts and other random shakes. Of their 55 forms, 51 kept their energy within 0.05 eV. The other four differed by 0.3 to 0.5 eV (20 to 35% of r²SCAN's mean gap), two each way, so a search can miss a lower form. In cells four times as large, relaxed again in r²SCAN at the lower cutoff and with no new search, 55 formation energies moved by 0.13 eV, and 39 levels by 0.12 (root mean squares; both about 9% of that gap). Those of charged added O, of two holes and of two trapped electrons moved by up to 0.5. At the same structures, 16 r²SCAN levels differed in VASP by 0.04 eV, and 47 formation energies by 0.08 (root mean squares; 3 and 6% of that gap). From each method's conduction edge, 27 two-electron levels of added O, and of N, F or Cl in an O's place, lay on average 0.60 eV higher in r²SCAN than in the RPA with G₀W₀'s edge, and 0.42 higher in HSE06 (20 and 14% of G₀W₀'s gap). DD-PBE0's and HISS's differed from the RPA's by 2 and 4% of it (root mean squares).", "lab_check": "No energy or level of this defect in an amorphous film was compared with a measurement, so those and their trends with composition are unchecked. In crystals, the enthalpies of making Zn₃N₂, GaN and InN from their metals' oxides and N₂, with O₂ given off, were compared with measured ones, at 298 K and with r²SCAN's harmonic modes. HSE06's were 8% too low (0.39 eV for each N; a root mean square), which misses our bar of 0.2 eV, DD-PBE0's 8%, r²SCAN's 6% and HISS's 3%. HSE06's changes between metals were off by 22% of the measured changes, within our bar of 50%. In crystalline ZnO, the (0/−1) level's depth under the conduction edge was compared with a measured optical threshold. HSE06's was 45% too shallow (0.95 eV), which misses our bar of 0.3 eV, r²SCAN's 72%, DD-PBE0's 30% and HISS's 27%, though a threshold can overstate a level's depth. There HSE06 puts most of the neutral form's hole on N, as is observed. The level's change between oxides is unchecked. HSE06's gap of amorphous InGaZnO₄ is 21% under measured ones, and DD-PBE0's and HISS's are 8 to 9% over.", "cell": {"atoms": "In32 Ga16 Zn24 O96", "side_Å": 12.91, "film's_density_g/cm³": 6.04}, "site": "cell 5, site 72 (In3), an O that was chosen at random, apart from its cell's others", "that_O_in_the_perfect_film": {"its_metals_(and_how_many_O_each_has)": "In at 2.07 Å (5 O), In at 2.10 Å (6 O), In at 2.17 Å (6 O)", "Bader_charge_e": -1.3, "electron's_potential_energy_over_the_mean_at_O_eV": 0.39, "atoms_within_3.5_Å_of_it_xyz": "O 0.00 0.00 0.00; In -0.66 -1.39 1.39; In 2.07 -0.05 -0.38; In -0.57 2.06 -0.35; O 1.67 2.09 -0.75; O -1.81 -2.15 -0.17; Zn -2.30 -0.69 -1.47; O -2.13 1.20 -1.53; O -0.62 0.26 2.87; O 1.81 0.04 -2.57; O 2.71 0.77 1.52; O 1.13 -1.91 2.35; O 0.04 2.85 1.54; In 1.18 1.51 2.69; Zn -0.60 -2.93 -1.56; O -1.07 -1.48 -2.84"}, "cell's_gap_eV": {"r²SCAN": 1.12, "HSE06": 2.2, "DD-PBE0": 3.06, "HISS": 3.15, "HSE06, relaxed": 2.27}, "calculated_static_permittivity_in_the_correction": 13.1, "charges": [{"charge": "+1", "starting_structures": "42", "it_is": "N bonded to an O", "bonds": ["O–N at 1.538 Å"], "its_anions": [{"atom": "O", "its_metals_(and_how_many_O_each_has)": "Zn at 1.93 Å (4 O), Zn at 2.12 Å (4 O)", "Bader_charge_e": -0.86}, {"atom": "N", "its_metals_(and_how_many_O_each_has)": "Zn at 1.92 Å (3 O), In at 2.09 Å (4 O), In at 2.29 Å (4 O)", "Bader_charge_e": -0.9}], "from_the_chosen_site_Å": 1.83, "film's_change": {"furthest_move": "In by 1.63 Å", "move_over_0.5_Å": "2 In and 2 O", "bonds_broken": "2 In–O, 1 Ga–O and 1 Zn–O", "bonds_made": "3 In–O and 1 Ga–O"}, "atoms_within_3.5_Å_xyz": "O -0.75 0.14 0.11; N 0.75 -0.14 -0.11; Zn 0.64 -1.27 -1.67; Zn -1.36 0.95 -1.53; In 0.89 -1.41 1.54; Zn -2.00 -1.49 0.64; In 2.60 1.19 -0.20; O -0.16 0.09 -2.92; O -0.65 -2.83 1.16; O -1.09 2.84 -1.48", "its_own_atoms'_wavenumbers_cm⁻¹": [752, 620, 534, 462, 271, 259], "highest_filled_Kohn–Sham_level,_where_it's_over_the_valence_edge_and_lies_at_the_defect,_from_the_conduction_edge_eV": {"HSE06": -2.05, "DD-PBE0": -2.9, "HISS": -2.95, "HSE06, relaxed": -2.0}, "formation_energy_eV": {"r²SCAN": 5.26, "HSE06": 5.29, "DD-PBE0": 5.67, "HISS": 5.79, "HSE06, relaxed": 5.3}, "of_which_the_images'_correction_in_r²SCAN_eV": 0.1, "to_add_for_a_free_energy_eV": {"against": "1 bar of N₂ and 0.2 bar of O₂", "100 °C": -0.05}}, {"charge": "0", "starting_structures": "7, of which 1 shared their charge with a band, or had no bond to hold it", "its_anions": [{"atom": "N", "its_metals_(and_how_many_O_each_has)": "In at 2.12 Å (4 O), In at 2.15 Å (5 O), In at 2.20 Å (5 O)", "Bader_charge_e": -1.13, "spin": 0.8}], "atoms_with_at_least_0.1_of_the_hole's_spin": [{"atom": "N", "its_metals_(and_how_many_O_each_has)": "In at 2.12 Å (4 O), In at 2.15 Å (5 O), In at 2.20 Å (5 O)", "Bader_charge_e": -1.13, "spin": 0.8, "is_the_defect's_own_atom": true}], "from_the_chosen_site_Å": 0.06, "film's_change": {"furthest_move": "In by 0.08 Å"}, "atoms_within_3.5_Å_xyz": "N 0.00 0.00 0.00; In -0.66 -1.47 1.37; In 2.10 -0.08 -0.46; In -0.57 2.08 -0.40; O 1.72 2.10 -0.81; O -1.80 -2.17 -0.25; Zn -2.31 -0.71 -1.53; O -0.57 0.25 2.84; O -2.12 1.19 -1.62; O 2.71 0.75 1.47; O 0.08 2.87 1.50; O 1.86 0.04 -2.65; O 1.15 -1.98 2.33; In 1.21 1.52 2.65; O -1.00 -1.46 -2.86; Zn -0.57 -2.95 -1.61", "formation_energy_eV": {"r²SCAN": 4.64, "HSE06": 4.68, "DD-PBE0": 4.68, "HISS": 4.75, "HSE06, relaxed": 4.67}}, {"charge": "−1", "starting_structures": "24", "it_is": "a nitride ion", "its_anions": [{"atom": "N", "its_metals_(and_how_many_O_each_has)": "In at 2.09 Å (4 O), Zn at 2.12 Å (3 O), In at 2.13 Å (5 O), In at 2.15 Å (5 O)", "Bader_charge_e": -1.55}], "from_the_chosen_site_Å": 0.24, "film's_change": {"furthest_move": "Zn by 0.48 Å"}, "atoms_within_3.5_Å_xyz": "N 0.00 0.00 0.00; In -0.48 -1.35 1.53; Zn -1.68 -0.54 -1.17; In 2.12 -0.05 -0.22; In -0.40 2.11 -0.17; O -1.63 -2.24 -0.02; O -2.00 1.33 -1.48; O 1.89 2.13 -0.59; O -0.43 0.30 3.07; O 2.01 0.07 -2.45; O -0.87 -1.49 -2.74; Zn -0.43 -2.94 -1.39; O 2.85 0.74 1.70; O 0.26 2.94 1.73; O 1.29 -1.92 2.53", "its_own_atoms'_wavenumbers_cm⁻¹": [646, 542, 375], "highest_filled_Kohn–Sham_level,_where_it's_over_the_valence_edge_and_lies_at_the_defect,_from_the_conduction_edge_eV": {"r²SCAN": -0.44, "HSE06": -1.35, "DD-PBE0": -2.18, "HISS": -2.11, "HSE06, relaxed": -1.45}, "formation_energy_eV": {"r²SCAN": 4.59, "HSE06": 4.36, "DD-PBE0": 4.03, "HISS": 4.24, "HSE06, relaxed": 4.32}, "of_which_the_images'_correction_in_r²SCAN_eV": 0.11, "to_add_for_a_free_energy_eV": {"against": "1 bar of N₂ and 0.2 bar of O₂", "100 °C": -0.05}}], "between_the_charges'_forms_in_r²SCAN_Å": {"+1 and 0": 1.8, "+1 and −1": 1.7, "0 and −1": 0.3}, "levels_from_the_conduction_edge_eV": {"(+1/−1)": {"r²SCAN": -0.33, "HSE06": -0.46, "DD-PBE0": -0.82, "HISS": -0.77, "HSE06, relaxed": -0.49}, "(+1/0)": {"r²SCAN": -0.62, "HSE06": -0.61, "DD-PBE0": -0.99, "HISS": -1.04, "HSE06, relaxed": -0.62}, "(0/−1)": {"r²SCAN": -0.05, "HSE06": -0.31, "DD-PBE0": -0.66, "HISS": -0.51, "HSE06, relaxed": -0.36}}, "those_levels_over_the_valence_edge_eV": {"(+1/−1)": {"r²SCAN": 0.79, "HSE06": 1.74, "DD-PBE0": 2.24, "HISS": 2.38, "HSE06, relaxed": 1.78}, "(+1/0)": {"r²SCAN": 0.51, "HSE06": 1.59, "DD-PBE0": 2.07, "HISS": 2.11, "HSE06, relaxed": 1.64}, "(0/−1)": {"r²SCAN": 1.07, "HSE06": 1.89, "DD-PBE0": 2.41, "HISS": 2.64, "HSE06, relaxed": 1.91}}, "correlation_energy_U,_the_second_electron's_level_less_the_first's_eV": {"r²SCAN": 0.57, "HSE06": 0.3, "DD-PBE0": 0.33, "HISS": 0.53, "HSE06, relaxed": 0.27}, "stablest_of_these_charges_at_the_conduction_edge,_before_any_hop": {"r²SCAN": "−1", "HSE06": "−1", "DD-PBE0": "−1", "HISS": "−1", "HSE06, relaxed": "−1"}, "those_methods_agree_on_it": true, "formation_energy_of_this_site's_bare_vacancy,_before_any_settling_elsewhere,_by_charge_eV": {"+2": {"r²SCAN": 2.53, "HSE06": 2.63, "DD-PBE0": 3.37, "HISS": 3.54, "HSE06, relaxed": 2.67}, "0": {"r²SCAN": 3.09, "HSE06": 2.79, "DD-PBE0": 2.83, "HISS": 3.14, "HSE06, relaxed": 2.79}}, "energy_of_filling_it_from_½N₂,_with_electrons_at_the_conduction_edge_eV": {"from charge 0 to −1": {"r²SCAN": 1.5, "HSE06": 1.57, "DD-PBE0": 1.19, "HISS": 1.1, "HSE06, relaxed": 1.53}, "from charge +2 to −1": {"r²SCAN": 2.07, "HSE06": 1.74, "DD-PBE0": 0.65, "HISS": 0.71, "HSE06, relaxed": 1.64}}, "note_on_the_runs": "A run of rough relaxations has up to four, with the time of all and the steps of the longest.", "run_times": ["rough r²SCAN relaxations of a search, in our DFT code, 35 runs (168 atoms): 65 to 2,278 s each on 4 vCPUs (AMD EPYC, Intel Xeon).", "relaxations with a learned potential, and not DFT, 2 runs (168 atoms): 7 s each on one shared H100.", "r²SCAN relaxation and single point, in our DFT code, 4 runs (168 atoms): 218 to 478 s each on 8 vCPUs (AMD EPYC, Intel Xeon).", "single points in HSE06, DD-PBE0, HISS, with the search for lower states, in our DFT code, 3 runs (168 atoms): 41 to 100 s each on one H100.", "HSE06 relaxation and single point, in our DFT code, 3 runs (168 atoms): 23 to 65 s each on one H100.", "r²SCAN force constants by finite differences, in our DFT code, 3 runs (168 atoms): 240 to 999 s each on 8 vCPUs (AMD EPYC, Intel Xeon).", "the molecule N₂ in each method, with its modes, in our DFT code (2 atoms): 489 s on 8 vCPUs (Intel Xeon).", "the molecule O₂ in each method, in our DFT code (2 atoms): 291 s on 8 vCPUs (AMD EPYC).", "rough r²SCAN relaxations of a search, in our DFT code (168 atoms): 48 s on 8 vCPUs (AMD EPYC).", "single points in HSE06, DD-PBE0, HISS, with the search for lower states, in our DFT code (168 atoms): 76 s on one H200.", "HSE06 relaxation and single point, in our DFT code (168 atoms): 23 s on one H200.", "single points in r²SCAN, HSE06, DD-PBE0, HISS, with the search for lower states, in our DFT code (168 atoms): 124 s on one H200.", "single points in HSE06, with the search for lower states, in our DFT code (168 atoms): 43 s on one H200."]}